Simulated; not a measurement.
{"formula": "BaClF", "space_group": "P4/nmm", "property": "the elastic constants, and the bulk, shear and Young's moduli, in a hybrid", "method": {"name": "small strains in a hybrid, starting from the crystal as relaxed in PBE0", "program": "dft", "run_in": "PBE0", "as_run": ["The DFT code strained the relaxed crystal in PBE0. Its stresses are corrected for a coarse k-mesh by runs of r²SCAN."], "in_general": "The crystal is strained slightly along each independent direction, in the hybrid that relaxed it and its own magnetic order. Each cell's atoms are relaxed on a coarse k-mesh, and r²SCAN's change of stress on a fine one corrects for that, except in a magnetic or correlated insulator, or where a strain nearly closes r²SCAN's gap. The moduli are Hill's means at 0 K. The DFT code relaxes the crystal and each strained cell's atoms, and gives the stresses. Our own scripts combine them and fit the constants."}, "notes": ["The DFT code strained the relaxed crystal in PBE0. Its stresses are corrected for a coarse k-mesh by runs of r²SCAN."], "structure": {"origin_choice": 2, "cell": {"a": 4.412, "c": 7.266}, "sites": [["Ba", "2c", 0.25, 0.25, 0.2034], ["Cl", "2c", 0.25, 0.25, 0.6476], ["F", "2a", 0.75, 0.25, 0]], "relaxed_in": "PBE0", "starting_structure": "a measured one from the Crystallography Open Database"}, "values": {"bulk_modulus_in_GPa": 43, "shear_modulus_in_GPa": 19, "Young's_modulus_in_GPa": 51}, "notes_on_the_results": {"notes": ["Elastic constants in GPa (atoms relaxed under strains of about 1%, x along a and y in the plane of a and b): C₁₁ = 72.5, C₁₂ = 23.2, C₁₃ = 34.4, C₃₃ = 61.4, C₄₄ = 19.7, C₆₆ = 21.9.", "A polycrystal, by Hill's mean: bulk modulus 43.4 GPa, shear modulus 19.5 GPa, Young's modulus 50.8 GPa, Poisson's ratio 0.30.", "Held at PBE0's lattice and not its own, and with its atoms relaxed, r²SCAN gives a bulk modulus of 45.1 GPa and a shear modulus of 20.5 GPa."]}, "run_times": {"this_calculation": ["r²SCAN relaxation in a fixed cell for the elastic constants, 5 runs (6 atoms, 128 k-points): from 13 s (4 steps) to 24 s (5 steps) on 4 vCPUs, summing to 90 s.", "PBE0 relaxation in a fixed cell for the elastic constants, 4 runs (6 atoms, 32 k-points, 3 steps): 15 to 25 s each on 16 vCPUs (AMD EPYC), summing to 82 s.", "r²SCAN single point for the elastic constants, 8 runs (6 atoms): from 2 s (32 k-points) to 5 s (128 k-points) on 4 vCPUs, summing to 28 s.", "Together these used 30 vCPU-minutes."]}}